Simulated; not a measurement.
{"formula": "Ca2Rh3Ir2B4", "space_group": "Fmmm", "property": "plasma frequency and Fermi velocity", "method": {"name": "r²SCAN", "program": "The DFT code and BoltzTraP2 26.3.1", "known_error": "In our tests on 28 metals, its plasma frequencies missed the measured ones by 13% in the median and were mostly too high, most of all in the magnets Fe and FeSn, at 1.7 and 2.6 times the measured."}, "notes": ["BoltzTraP2 interpolated the bands from 636 irreducible k-points. The sums over the Fermi surface are at 300 K, without spin–orbit coupling. The plasma frequency is Drude's, unscreened. All electrons are taken to have one mean free path λ, which isn't calculated. Correlations that make electrons heavier are left out."], "structure": {"cell": {"a": 5.516, "b": 9.763, "c": 11.229}, "sites": [["Ca", "8i", 0, 0, 0.3586], ["Rh", "4a", 0, 0, 0], ["Rh", "8f", 0.25, 0.25, 0.25], ["Ir", "8e", 0.25, 0.25, 0], ["B", "16m", 0, 0.1632, 0.1294]], "relaxed_in": "r²SCAN", "starting_structure": "a calculated one from the Open Quantum Materials Database"}, "values": {"plasma_frequency_eV": 3.52, "rms_fermi_velocity_1e5_m_per_s": 4.17, "resistivity_times_mean_free_path_1e-16_ohm_m2": 18.6, "lowest_plasma_frequency_eV": 3.17, "highest_plasma_frequency_eV": 3.81, "resistivity_times_mean_free_path_along_best_axis_1e-16_ohm_m2": 16.8, "resistivity_times_mean_free_path_along_worst_axis_1e-16_ohm_m2": 21.2}, "ground_state": {"method": "r²SCAN", "program": "dft", "energy_above_hull_meV_per_atom": 52, "magnetic_order": "none"}, "notes_on_the_results": {"notes": ["The plasma frequency is 3.81 eV along c, 3.54 along a and 3.17 along b, with a root mean square of 3.52. On their own k-mesh, these sums have 0.37 states per eV and atom at the Fermi level.", "The resistivity times λ is 16.8 × 10⁻¹⁶ Ω m² along c, 18.2 along a and 21.2 along b, with a harmonic mean of 18.6."]}, "run_times": {"this_property": ["r²SCAN single point with band energies, 5 runs (11 atoms, 7×7×7 k-mesh): from 6 s (bands at 99 k-points) to 15 s (bands at 320 k-points) on 16 vCPUs, summing to 50 s.", "BoltzTraP2, band interpolation and Boltzmann transport, 3 runs (11 atoms, 5 bands): from 5 s (99 irreducible k-points) to 7 s (636 irreducible k-points) on 4 vCPUs (Intel Xeon), summing to 17 s.", "Together these used 14 vCPU-minutes."]}}